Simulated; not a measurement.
{"formula": "AgBiSeS", "space_group": "P6_3mc", "property": "spin–orbit splittings at the band edges", "method": {"name": "r²SCAN with spin–orbit coupling", "program": "dft", "known_error": "In our tests on 11 semiconductors with no atom heavier than tellurium, r²SCAN's split-off energies were typically 5% under the measured ones (in Carrier and Wei, arXiv:cond-mat/0403409), while its gaps are usually too narrow, and its spin splittings have had only one test against measurement (Sakano et al., arXiv:1205.3005)."}, "notes": ["The bands, and so the gap, were made self-consistent with spin–orbit coupling, with no atom moved.", "Coordinates of k are in the reciprocal axes of the conventional cell.", "The remaining notes are on the crystal's structure and ground state.", "r²SCAN+rVV10 puts Cu's and Ag's filled d levels too high, so such a compound's gap is typically 0.6 to 1.1 eV too narrow, and can close.", "With spin–orbit coupling a gap in r²SCAN+rVV10 is usually too narrow, so it needn't be nearer the real one than the gap without."], "structure": {"cell": {"a": 4.143, "c": 13.876}, "sites": [["Ag", "2a", 0, 0, 0], ["Bi", "2b", "1/3", "2/3", 0.2227], ["Se", "2b", "1/3", "2/3", 0.5909], ["S", "2a", 0, 0, 0.3233]], "relaxed_in": "r²SCAN+rVV10", "starting_structure": "a calculated one from the Alexandria database"}, "values": {"r²SCAN_gap_without_the_coupling_eV": 1.05, "r²SCAN_gap_with_the_coupling_eV": 0.59, "valence_top_at": "near k = (0.15, 0.15, 0)", "conduction_bottom_at": "near k = (0.01, 0, 0)", "valence_spin_splitting_meV": 59, "conduction_spin_splitting_meV": 12, "conduction_spin_splitting_coefficient_α_eV_Å": 0.49}, "ground_state": {"method": "r²SCAN+rVV10", "program": "dft", "energy_above_hull_meV_per_atom": 24, "magnetic_order": "none"}, "notes_on_the_results": {"notes": ["Without the coupling, neither edge is a threefold level that lies clear of the other bands, so no split-off energy is given.", "Spins at the valence edge: the band's two branches lie 59 meV apart. The edge is a valley away from the k-points at which time reversal makes them meet, so it has no linear coefficient.", "Spins at the conduction edge: the band's two branches lie 12 meV apart. The edge lies 0.012 Å⁻¹ from Γ, where time reversal makes them meet, and under 1 meV lower than the band there. Near Γ they part by 2αk, with a linear coefficient α of 0.49 eV Å across [0 0 1] and next to nothing along it. The spins circle round the point at right angles to k, in Rashba's pattern. Their component along any one axis makes up at most 50% of their squared length, with each direction of k weighted by its splitting squared. Rashba's pattern makes up 100% of the spins' squared length, with the same weights."]}, "run_times": {"this_property": ["r²SCAN single point, 2 runs (8 atoms): 13 s (72 k-points) and 13 s (243 k-points) on 4 vCPUs (AMD EPYC).", "r²SCAN single point with band energies, 4 runs (8 atoms, 72 k-points): from 10 s (bands at 8 k-points) to 19 s (bands at 47 k-points) on 4 vCPUs (AMD EPYC), summing to 54 s.", "r²SCAN+SOC single point with band energies (8 atoms, 72 k-points, with a search for the band edges over many further k-points): 22 s on 16 vCPUs (AMD EPYC).", "Together these used 11 vCPU-minutes."]}}